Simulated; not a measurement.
{"material": "perovskite SrTiO₃ with 1 Al for Ti and 1 F for O in 8 formula units, in the lowest arrangement found, stress-free", "wanted": "its permittivity, soft modes and gap, as a capacitor's dielectric", "series": ["perovskite SrTiO₃ with 1 Al for Ti in 8 formula units, made neutral, in the lowest arrangement found, stress-free: what makes it neutral changes", "perovskite SrTiO₃ with n times 1 Al for Ti and 1 F for O, in the lowest arrangement found, stress-free: the share changes", "perovskite SrTiO₃ with 1 M for Ti and 1 F for O in 8 formula units, in the lowest arrangement found, stress-free: M changes", "perovskite ATiO₃ with 1 Al for Ti and 1 F for O in 8 formula units, in the lowest arrangement found, stress-free: A changes", "perovskite SrMO₃ with 1 Al for M and 1 F for O in 8 formula units, in the lowest arrangement found, stress-free: M changes"], "method": "Plane-wave PAW DFT in VASP 6.6.1 (a patched build, r10), at 0 K and without spin, in a neutral periodic cell, Sr₈Ti₇AlO₂₃F. It has a cutoff of 600 eV, mostly the GW potentials, a correction for Pulay stress, and 8 k-points, moved a quarter of a step off Γ. The learned potential PET-MAD relaxed all 3 distinct arrangements of the added and missing atoms. It then searched for distortions from 40 shaken starts, and PBEsol relaxed its lowest minimum. Each functional relaxed the atoms and the lattice itself, and went on downhill wherever a vibration at Γ was unstable, alone or with a strain, whose stiffness was taken from the learned potential. So only distortions with this cell's period were tried. Force constants are by central differences: along all 117 directions in PBEsol, and along the soft and polar ones (19 in r²SCAN+rVV10 and 21 in the LDA) in the others, with PBEsol's between the rest. Optical permittivities and Born charges are by perturbation theory, which VASP doesn't have for meta-GGAs. So each permittivity that is labelled r²SCAN+rVV10 has that functional's structure and forces, but PBEsol's optical part and Born charges on that structure. For fields of 1 MV/cm, the atoms are relaxed at fixed strain under the field's forces on their zero-field Born charges, with the symmetry that the field leaves. Gaps are on a finer mesh through Γ. A hybrid's is for the r²SCAN+rVV10 structure, as PBEsol's gap there plus the hybrid's change from it on a coarse mesh. The dielectric-dependent hybrid is PBE0 with its share of exact exchange set to 1 over PBEsol's mean optical permittivity there.", "definitions": "Permittivities are relative and at fixed strain, for one domain with classical ions at 0 K, and have no part from moving walls, hopping defects or carriers. a, b and c are the conventional axes of the ideal perovskite structure, as this cell deforms them. Where it shears them, values along a, b and c are along the three perpendicular directions that lie nearest to them. A mean is a third of the trace. A numerical range is for every force constant being 0.1 eV/Å² stiffer or softer, and a permittivity is given as over a value where a direction that carries a dipole is too flat to resolve. The permittivity between two fields is the change in electric displacement over the change in field, each applied to the relaxed cell. An axis's soft mode is the lowest transverse vibration that gives at least a tenth of the ions' permittivity along it, or else the one that gives most. Where several give about a tenth, a slight change in the forces can change which that is. A negative frequency is an imaginary one. A polar distortion is one that allows a polarisation which the ions on their ideal sites wouldn't, and may be only a dopant's off-centring. Shifts are from the nearest ideal sites, less the anions' mean shift. Their polarisation has no part from the electrons, and includes that of the atoms that move around a dopant or vacancy, which isn't ferroelectricity. Space groups hold within 0.012 Å, and coordinations are Hoppe's effective ones. A cell's framework is the bonds of the cations on Ti's sites, up to 1.3 times each one's mean length. The cell counts as its phase while it keeps most of the ideal framework's bonds, gains few others, and keeps roughly its shape, so it may be tilted, distorted, or rebuilt around a dopant.", "known_errors": ["Against measurements, where the first method is judged by marks that were set beforehand. In these checks alone, a cell with any polar distortion counts as having a 1/ε of 0, since none of the measured crystals is ferroelectric.", "1/ε of titanates and KTaO₃ at room temperature, in r²SCAN+rVV10, PBEsol and the LDA: 5 values are off by a mean 46%, 61% and 32%, or with signs −43%, −61% and −12% (mark 20%). That misses. Scored again afterwards, with each polar cell's own permittivity: 5 values are off by a mean 36%, 42% and 32%, or with signs −33%, −41% and −12%.", "1/ε of rutile, titanates and BaZrO₃ under 50 K, in r²SCAN+rVV10, PBEsol and the LDA: 6 values are off by a mean 32%, 49% and 31%, or with signs −27%, −49% and −2.7% (mark 20%). That misses.", "1/ε between undoped oxides or their axes, in r²SCAN+rVV10, PBEsol and the LDA: 20 changes are off by 23%, 24% and 26% of their mean size (mark 50%); the sign is right in 20, 20 and 20 of 20 (mark 80%). That passes. Scored again afterwards, with each polar cell's own permittivity: 20 changes are off by 24%, 26% and 26% of their mean size; the sign is right in 20, 19 and 20 of 20.", "1/ε with doping or alloying, in rutile, perovskites and MgO, where Al in rutile has only a sign, in r²SCAN+rVV10, PBEsol and the LDA: 7 changes are off by 132%, 122% and 136% of their mean size (mark 50%); the sign is right in 8, 5 and 7 of 10 (mark 80%). That misses. Scored again afterwards, with each polar cell's own permittivity: 7 changes are off by 62%, 72% and 63% of their mean size; the sign is right in 8, 6 and 7 of 10.", "Whether a crystal, alloy or strained film is ferroelectric when cold, in r²SCAN+rVV10, PBEsol and the LDA: it's right in 17, 15 and 17 of 19 (mark 80%). That passes.", "SrTiO₃'s permittivity between ±1 MV/cm at room temperature, from a fit that is probably extrapolated, and which of two directions in rutile a field lowers more, in r²SCAN+rVV10, PBEsol and the LDA: 1 value is off by 39%, 54% and 17%, or with signs 39%, 54% and 17% (mark 30%); the sign is right in 1, 1 and 1 of 1 (mark 100%). That misses.", "Undoped oxides' soft modes at room temperature, in r²SCAN+rVV10, PBEsol and the LDA: 11 values are off by a mean 17%, 27% and 15%, or with signs −14%, −27% and −9% (mark 15%). That misses.", "Undoped oxides' lattice constants at room temperature, in r²SCAN+rVV10, PBEsol and the LDA: 12 values are off by a mean 0.2%, 0.3% and 1.2%, or with signs −0.2%, −0.3% and −1.2% (mark 0.5%). That passes.", "Undoped oxides' optical permittivity, which for the first method is PBEsol's on its structure, in r²SCAN+rVV10, PBEsol and the LDA: 7 values are off by a mean 15%, 16% and 15%, or with signs 15%, 16% and 15% (mark 10%). That misses.", "Undoped oxides' gaps, mostly optical ones, in HSE06, the dielectric-dependent hybrid, r²SCAN+rVV10, PBEsol and the LDA: 18 values are off by a mean 8%, 6%, 29%, 42% and 40%, or with signs −2.6%, 3.0%, −29%, −42% and −40% (mark 10%); 11 changes are off by 38%, 20%, 38%, 48% and 43% of their mean size (mark 50%); the sign is right in 10, 11, 10, 9 and 10 of 11 (mark 80%). That passes.", "Undoped SrTiO₃ is slightly ferroelectric here in r²SCAN+rVV10 and PBEsol, but not in the LDA, so a change that undoes this can raise its permittivity. The real crystal isn't polar even when cold, because of its ions' quantum motion, which is left out here.", "A ferroelectric cell's permittivity is that of one frozen domain. So a dopant or strain that makes it more polar can lower it here, and yet raise it at room temperature, by bringing the Curie point nearer. No such permittivity has a check against measurements.", "A finer k-mesh moved a soft mode's force constant by up to 0.1 eV/Å² in rutile, anatase and SrTiO₃, which is about 3% of a permittivity of 100, and 30% of one of 1,000. Equivalent axes can differ by as much. Four cases were repeated whole on finer meshes, which moved their gaps by under 1%.", "In the first 63 repeats in Quantum ESPRESSO, with other potentials, PBEsol's 1/ε differed by a median 3%. Soft crystals differed more: KTaO₃'s permittivity was about 330 here and 2,500 there, and BaO's 109 and 75.", "A doped cell is one arrangement, and not an average over them. So the arrangement, and the cell's shape, can decide the sign of a change, and of a trend with the share.", "The learned potential slightly favours polar forms. Of the first 135 cells that were searched again from another seed, two ended lower, by 1 and 4 meV per formula unit. "], "doubts": ["Some of these results are doubtful; see the notes after them."], "static_permittivity_along_a_b_c": {"r²SCAN+rVV10": [217, 139, 221], "PBEsol": [253, 113, 242], "LDA": [149, 164, 144]}, "mean_static_permittivity": {"r²SCAN+rVV10": 192, "PBEsol": 202, "LDA": 152}, "principal_static_permittivities": {"r²SCAN+rVV10": [138, 213, 226], "PBEsol": [111, 234, 262], "LDA": [141, 149, 167]}, "optical_permittivity_along_a_b_c": {"PBEsol on the r²SCAN+rVV10 structure": [5.82, 5.63, 5.82], "PBEsol": [5.78, 5.55, 5.8], "LDA": [5.82, 5.67, 5.84]}, "along a (the most polarisable axis in PBEsol)": {"static_permittivity's_numerical_range": {"r²SCAN+rVV10": [193, 244], "PBEsol": [216, "no upper bound"], "LDA": [138, 167]}, "permittivity_between_fields_of_±1_MV_per_cm": {"r²SCAN+rVV10": 131, "PBEsol": 142, "LDA": 114}, "polarisation_gained_in_each_field_uC_per_cm2": {"r²SCAN+rVV10": [11.16, 11.95], "PBEsol": [11.2, 13.76], "LDA": [9.64, 10.44]}, "energy_stored_in_each_field_J_per_cm3": {"r²SCAN+rVV10": [4.59, 4.79], "PBEsol": [4.54, 5.13], "LDA": [4.29, 4.64]}}, "soft_mode_along_a_b_c_per_cm": {"r²SCAN+rVV10": [88, 74, 88], "PBEsol": [82, 33, 33], "LDA": [100, 33, 100]}, "its_share_of_the_ions'_permittivity": {"r²SCAN+rVV10": [0.47, 0.12, 0.32], "PBEsol": [0.28, 0.17, 0.11], "LDA": [0.24, 0.13, 0.11]}, "the_cell's_lowest_and_highest_optical_vibration_per_cm": {"PBEsol": [25, 826]}, "gap_eV": {"r²SCAN+rVV10": 2.18, "PBEsol": 1.83, "LDA": 1.83, "HSE06": 3.31, "dielectric-dependent hybrid": 3.37}, "dielectric-dependent_hybrid's_share_of_exact_exchange": 0.174, "space_group": {"r²SCAN+rVV10": "P1, with a polar distortion", "PBEsol": "P1, with a polar distortion", "LDA": "P1, with a polar distortion"}, "a_b_c_A": {"r²SCAN+rVV10": [3.874, 3.909, 3.874], "PBEsol": [3.865, 3.903, 3.878], "LDA": [3.829, 3.858, 3.847]}, "angles_deg": {"r²SCAN+rVV10": [90.0, 90.0, 90.0], "PBEsol": [89.9, 90.0, 90.0], "LDA": [89.9, 90.0, 90.0]}, "volume_per_formula_unit_A3": {"r²SCAN+rVV10": 58.66, "PBEsol": 58.49, "LDA": 56.81}, "mean_polar_shift_of_Ti_along_a_b_c_A": {"r²SCAN+rVV10": [0.002, 0.071, -0.001], "PBEsol": [0.007, 0.087, -0.008], "LDA": [0.003, 0.057, -0.004]}, "polarisation_of_the_ions'_shifts_by_formal_charges_uC_per_cm2": {"r²SCAN+rVV10": 8.4, "PBEsol": 11.0, "LDA": 7.0}, "mean_angle_at_the_anions_that_join_octahedra_deg": {"r²SCAN+rVV10": 174.9, "PBEsol": 171.8, "LDA": 171.2}, "what_explains_them_in_r²SCAN+rVV10": {"by_element": {"Sr": {"mean_bond_A": 2.738, "shortest_bond_A": 2.624, "coordination": 11.8, "largest_shift_A": 0.09, "mean_PBEsol_born_charge_along_a_b_c_e": [2.52, 2.62, 2.52]}, "Ti": {"mean_bond_A": 1.943, "shortest_bond_A": 1.807, "coordination": 5.9, "largest_shift_A": 0.18, "mean_PBEsol_born_charge_along_a_b_c_e": [6.92, 6.57, 6.92]}, "Al": {"mean_bond_A": 1.907, "shortest_bond_A": 1.868, "coordination": 6.0, "largest_shift_A": 0.05, "mean_PBEsol_born_charge_along_a_b_c_e": [4.14, 3.41, 4.14]}, "O": {"largest_shift_A": 0.15, "mean_PBEsol_born_charge_along_a_b_c_e": [-3.1, -2.97, -3.1]}, "F": {"largest_shift_A": 0.07, "mean_PBEsol_born_charge_along_a_b_c_e": [-1.42, -2.12, -1.42]}}, "framework's_bonds": {"ideal": 48, "lost": 0, "new": 0}, "valence_edge": {"over_the_mean_potential_at_the_oxygen_cores_eV": 122.39, "elements'_shares": {"O": 0.98}}, "conduction_edge": {"over_the_mean_potential_at_the_oxygen_cores_eV": 124.57, "elements'_shares": {"Ti": 0.96}}}, "changes": {"from": "perovskite SrTiO₃, stress-free", "1000 over the mean static permittivity": {"r²SCAN+rVV10": 3.7, "PBEsol": 1.8, "LDA": 5.1, "methods_agree_on_the_sign": "yes"}, "the permittivity between fields of ±1 MV/cm along the most polarisable axis": {"r²SCAN+rVV10": -108.0, "PBEsol": -125.0, "LDA": -81.0, "methods_agree_on_the_sign": "yes"}, "the gap, in eV": {"r²SCAN+rVV10": -0.2, "PBEsol": -0.29, "LDA": -0.15, "HSE06": -0.18, "dielectric-dependent hybrid": -0.05, "methods_agree_on_the_sign": "yes"}}, "r²SCAN+rVV10_structure": {"cell_A": [[7.748, -0.001, 0.0], [-0.001, 7.817, 0.001], [0.0, 0.001, 7.748]], "fractional_positions": {"Sr": "0.0004 0.9980 0.0004; 0.9996 0.9981 0.4999; 0.9987 0.5078 0.0013; 0.9988 0.5081 0.4988; 0.5007 0.9982 0.9995; 0.5001 0.9983 0.4992; 0.5014 0.5079 0.0014; 0.5013 0.5082 0.4987", "Ti": "0.2502 0.2530 0.2500; 0.2502 0.2710 0.7501; 0.2502 0.7549 0.2500; 0.7503 0.2541 0.2498; 0.7501 0.2530 0.7498; 0.7501 0.7544 0.2498; 0.7500 0.7549 0.7500", "Al": "0.2501 0.7412 0.7500", "O": "0.2673 0.2415 0.9970; 0.0001 0.2457 0.2324; 0.2524 0.9987 0.2515; 0.2322 0.2445 0.5032; 0.0030 0.2446 0.7677; 0.2443 0.7526 0.9963; 0.9995 0.7503 0.2560; 0.2474 0.4966 0.2485; 0.2557 0.7497 0.5037; 0.0037 0.7497 0.7443; 0.2517 0.5022 0.7515; 0.7320 0.2509 0.9998; 0.4996 0.2508 0.2679; 0.7473 0.9981 0.2476; 0.7675 0.2457 0.5004; 0.4968 0.2414 0.7326; 0.7515 0.9987 0.7527; 0.7559 0.7453 0.0005; 0.5004 0.7453 0.2441; 0.7524 0.4984 0.2525; 0.7440 0.7502 0.4995; 0.4963 0.7527 0.7557; 0.7485 0.4966 0.7476", "F": "0.2482 0.9888 0.7484"}}, "notes_on_the_results": {"doubts": ["In PBEsol a vibration that carries a dipole is so soft that the static permittivity along a (the most polarisable axis in PBEsol) is uncertain by more than 20%.", "In r²SCAN+rVV10, PBEsol and the LDA the cell is polar, so its permittivity may be a frozen ferroelectric's, and far from that at room temperature.", "In r²SCAN+rVV10 and PBEsol a vibration is so flat that the space group, and the directions of any tilts or polarisation, aren't settled."]}, "run_times": ["a search with the learned potential PET-MAD (40 atoms): 336 s on 16 vCPUs (AMD EPYC).", "PBEsol relaxation in VASP, 3 runs (40 atoms): 517 to 1,275 s each on 32 vCPUs (AMD EPYC).", "PBEsol forces on displaced atoms in VASP, 13 runs (40 atoms): 1,133 to 3,216 s each on 32 vCPUs (AMD EPYC, Intel Xeon).", "r²SCAN+rVV10 relaxation in VASP, 4 runs (40 atoms): 944 to 1,484 s each on 32 vCPUs (AMD EPYC).", "PBEsol permittivity and Born charges by perturbation theory in VASP, 2 runs (40 atoms): 1,327 to 1,487 s each on 32 vCPUs (AMD EPYC).", "r²SCAN+rVV10 forces on displaced atoms in VASP, 8 runs (40 atoms): 821 to 1,391 s each on 32 vCPUs (AMD EPYC, Intel Xeon).", "r²SCAN+rVV10 relaxation under constant forces in VASP, 6 runs (40 atoms): 586 to 1,801 s each on 32 vCPUs (AMD EPYC).", "r²SCAN+rVV10 levels on a fine mesh in VASP (40 atoms): 582 s on 32 vCPUs (Intel Xeon).", "PBEsol relaxation under constant forces in VASP, 2 runs (40 atoms): 676 to 880 s each on 32 vCPUs (AMD EPYC).", "PBEsol levels on a fine mesh in VASP, 2 runs (40 atoms): 525 to 767 s each on 32 vCPUs (AMD EPYC, Intel Xeon).", "LDA relaxation in VASP (40 atoms): 914 s on 32 vCPUs (AMD EPYC).", "LDA forces on displaced atoms in VASP, 4 runs (40 atoms): 251 to 1,471 s each on 32 vCPUs (AMD EPYC, Intel Xeon).", "LDA permittivity and Born charges by perturbation theory in VASP (40 atoms): 1,243 s on 32 vCPUs (AMD EPYC).", "LDA relaxation under constant forces in VASP, 2 runs (40 atoms): 322 to 654 s each on 32 vCPUs (AMD EPYC, Intel Xeon).", "LDA levels on a fine mesh in VASP (40 atoms): 646 s on 32 vCPUs (AMD EPYC).", "HSE06 single point in VASP (40 atoms): 966 s on 32 vCPUs (Intel Xeon).", "dielectric-dependent hybrid single point in VASP (40 atoms): 975 s on 32 vCPUs (AMD EPYC)."]}